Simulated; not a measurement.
{"formula": "MoCo2Rh", "space_group": "Amm2", "property": "altermagnetism and spin splitting", "method": {"name": "r²SCAN", "program": "dft", "known_error": "Its classing of a given order agreed with a second analysis for all 137 antiferromagnets in our tests, so it is as sure as the calculated order and structure."}, "notes": ["The remaining notes are on the crystal's structure and ground state.", "r²SCAN puts the magnetic metals Cr, Fe and Co too low in energy beside many of their compounds, so one that has been made can seem unstable, most of all where that element is among its competing phases.", "r²SCAN can give a metal moments that are too large, or that the real one lacks, and can choose the wrong order."], "values": {"is_altermagnet": false, "largest_spin_moment_within_a_sphere_μB": 1.59}, "structure": {"cell": {"a": 4.219, "b": 5.257, "c": 9.071}, "sites": [["Mo", "2a", 0, 0, 0], ["Mo", "2b", 0.5, 0, 0.3422], ["Co", "2a", 0, 0, 0.5082], ["Co", "2b", 0.5, 0, 0.838], ["Co", "4d", 0, 0.2469, 0.7603], ["Rh", "4e", 0.5, 0.2454, 0.5931]], "relaxed_in": "r²SCAN", "starting_structure": "a calculated one from the Open Quantum Materials Database"}, "ground_state": {"method": "r²SCAN", "program": "dft", "energy_above_hull_meV_per_atom": 94, "magnetic_order": "antiferromagnetic"}, "notes_on_the_results": {"notes": ["In the calculated order, spins are parallel out to 2.60 Å, and opposed in all of the Co1–Co3 pairs at 2.61 Å and in none at 2.63 Å. An element's sites are numbered as they come in the structure. The real crystal's pattern can be another.", "It isn't an altermagnet, since a translation takes one spin's atoms to the other's, which makes the two spins' bands the same at every k-point. None of the orders that were searched is one."]}}